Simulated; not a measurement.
{"material": "amorphous Ta₅₁Hf₄₉ oxide", "nominal_atomic_percent": {"Hf": 15.05, "O": 69.28, "Ta": 15.67}, "how_its_cells_were_made": "The learned potential PET-MAD-S 1.6 cooled 6 melts of about 102 atoms (starting temperature 4300 to 4500 K) at 95 to 99 K/ps, with its pressure corrected to DFT's, to 45% of their starting temperature, and then to 300 K in a few ps. VASP, in r²SCAN+rVV10 without spin, then relaxed each glass's atoms and volume at 0 K. Springs kept the hot anions from pairing. So fast a quench leaves more disorder than a real glass has, and the composition may really crystallise or unmix.", "cell": "Number 5 of 6. One cell's values scatter about the glass's.", "atoms_in_the_cell": {"Hf": 15, "O": 70, "Ta": 16}, "structure": {"method": "A learned potential's quench, last relaxed in r²SCAN+rVV10 by our DFT code.", "cubic_cell_side_angstrom": 10.944, "positions_angstrom": {"Hf": [[8.7, 1.37, 5.0], [5.47, 0.53, 4.38], [9.58, 5.23, 1.18], [1.15, 9.73, 9.3], [5.29, 1.18, 10.64], [5.55, 6.15, 1.76], [7.37, 6.62, 10.19], [1.79, 7.45, 1.12], [10.2, 9.56, 2.87], [8.04, 5.04, 4.22], [1.93, 10.88, 1.34], [3.52, 3.27, 2.23], [8.97, 9.46, 8.61], [3.68, 8.28, 3.88], [0.83, 5.58, 3.67]], "O": [[9.6, 3.57, 8.42], [6.92, 5.24, 5.92], [7.15, 1.48, 0.64], [7.6, 10.03, 7.14], [6.6, 4.58, 2.75], [4.47, 9.61, 6.79], [0.78, 5.01, 8.35], [5.13, 2.75, 1.03], [5.8, 0.47, 8.51], [1.69, 1.16, 5.47], [0.35, 6.17, 1.76], [1.68, 3.71, 3.56], [3.22, 4.53, 9.34], [6.43, 9.65, 4.58], [6.72, 1.2, 5.8], [9.47, 1.59, 9.99], [1.16, 2.5, 8.96], [2.2, 7.07, 3.17], [0.82, 0.13, 10.64], [9.8, 1.63, 6.6], [3.21, 9.25, 1.96], [4.67, 6.44, 8.21], [9.02, 10.3, 4.57], [7.37, 2.91, 7.41], [0.58, 9.03, 1.44], [0.82, 10.82, 3.24], [4.13, 6.81, 5.3], [1.92, 9.09, 5.55], [10.23, 2.01, 3.89], [4.98, 4.04, 7.12], [7.33, 8.2, 8.94], [10.71, 3.83, 0.13], [9.39, 0.38, 1.7], [6.41, 7.84, 6.6], [6.09, 7.82, 0.36], [2.79, 1.37, 2.72], [8.15, 10.2, 10.34], [7.78, 2.94, 4.04], [8.69, 3.29, 1.54], [7.02, 5.31, 8.61], [0.76, 6.18, 5.57], [5.15, 2.35, 3.47], [4.83, 9.23, 9.5], [1.0, 7.84, 7.82], [8.02, 7.18, 4.5], [5.29, 2.73, 9.23], [5.72, 5.31, 10.73], [7.08, 0.74, 3.02], [4.29, 1.26, 6.16], [9.43, 6.26, 7.7], [2.25, 10.66, 7.89], [10.68, 8.09, 4.11], [9.8, 5.12, 3.28], [9.63, 8.62, 6.6], [9.41, 6.15, 10.26], [4.07, 5.08, 2.56], [10.42, 8.48, 9.61], [5.26, 7.72, 2.93], [8.4, 9.0, 2.05], [10.47, 10.79, 8.33], [1.23, 6.18, 10.43], [3.82, 10.29, 4.38], [3.55, 0.42, 0.14], [0.66, 1.82, 1.63], [3.79, 7.02, 0.73], [2.47, 8.83, 10.53], [9.24, 4.33, 5.7], [2.42, 3.61, 0.62], [5.71, 10.33, 0.95], [7.79, 6.13, 1.23]], "Ta": [[10.89, 6.56, 8.9], [2.89, 10.75, 6.16], [0.4, 7.97, 5.91], [7.65, 10.44, 1.16], [5.72, 2.14, 7.3], [6.76, 2.62, 2.33], [1.12, 1.76, 3.75], [5.88, 9.44, 7.95], [1.47, 4.15, 10.02], [5.01, 4.68, 9.09], [9.95, 2.01, 0.81], [8.47, 4.59, 7.36], [7.87, 8.81, 5.37], [10.44, 1.84, 8.37], [4.43, 8.83, 0.37], [5.38, 6.22, 6.5]]}}, "density": {"method": "The volume that VASP's r²SCAN+rVV10 gave after the learned potential's quench.", "known_error": "It was 4% from the measured density (root mean square) in 45 oxide glasses and dense films.", "g_per_cm3": 8.48}, "thermal_conductivity": {"method": "Calculated by the harmonic theory of Allen and Feldman, in r²SCAN+rVV10 without spin, by our plane-wave PAW DFT code. That relaxed the cell's atoms again at its volume, to 0.003 eV/Å, and found its force constants by perturbation theory, at 500 eV and Γ. They were interpolated to 4×4×4 wavevectors, with the long-ranged forces of the Born charges. A mode's diffusivity sums its couplings to the others by the heat flux, and we gave that sum's delta function a Gaussian's standard deviation of 1.1 meV, which is four spacings of the lower half of the modes. The modes have Bose–Einstein statistics, and the structure is frozen at every temperature. Anharmonicity, the long free paths of sound waves, any electrons' heat and a film's interfaces are left out.", "known_error": "It usually reads low, and it failed its check on films. For about 55 bulk oxide glasses at room temperature, it gave a median 0.8 of the measured value, and 0.65 to 1.1 for eight in ten. About a quarter of those were measured as diffusivities, which we multiplied by our own heat capacities. For 19 oxide and nitride films the median was 0.8 too, but that range was 0.5 to 1.6, and it predicted the changes between one laboratory's films no better than assuming none. In–Zn and In–Ga–Zn oxides read 0.45 to 0.75, and no oxide of Hf or Zr could be checked. Other temperatures are nearly unchecked, and the cold values can be much lower still, as Si₃N₄'s was at 100 K.", "at_300_k_w_per_m_k": 0.776, "along_x_y_and_z_at_300_k_w_per_m_k": [0.804, 0.743, 0.782], "by_temperature_w_per_m_k": {"100 K": 0.395, "150 K": 0.535, "200 K": 0.64, "250 K": 0.719, "300 K": 0.776, "400 K": 0.851, "500 K": 0.894, "600 K": 0.92}}, "dielectric_response": {"method": "Perturbation theory in r²SCAN+rVV10 by our DFT code, on a shifted 2×2×2 mesh, with the ions' part from the harmonic modes at Γ. One soft mode can dominate that part in a cell.", "known_error": "These weren't themselves checked against measurements. In 356 oxide cells both constants were a median 2% above those of a method in VASP, whose static constant erred by about 25% against measured oxides. That one was 1.6 to 1.8 times too high for five of nine films with much La or Zr, and only 0.4 to 0.6 of the four highest measured constants, those of Nb₂O₅, SrTa₂O₆, LaLuO₃ and a bismuth borate.", "electronic_dielectric_constant": 4.39, "static_dielectric_constant": 21.2, "mean_born_charges_e": {"Hf": 5.2, "O": -2.51, "Ta": 6.12}}, "run_times": ["r²SCAN+rVV10 relaxation, perturbation theory with a field and Allen–Feldman sums in our DFT code (101 atoms): 706 s on 16 vCPUs (AMD EPYC)."]}